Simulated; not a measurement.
{"formula": "Zr2InC", "space_group": "P6_3/mmc", "property": "the elastic constants, and the bulk, shear and Young's moduli, in a hybrid", "method": {"name": "small strains in a hybrid, starting from the crystal as relaxed in HSEsol", "program": "dft", "run_in": "HSEsol", "as_run": ["The DFT code strained the relaxed crystal in HSEsol. Its stresses are corrected for a coarse k-mesh by runs of r²SCAN. r²SCAN has next to no gap there, so a second coarse mesh checks that correction."], "in_general": "The crystal is strained slightly along each independent direction, in the hybrid that relaxed it and its own magnetic order. Each cell's atoms are relaxed on a coarse k-mesh, and r²SCAN's change of stress on a fine one corrects for that, except in a magnetic or correlated insulator, or where a strain nearly closes r²SCAN's gap. The moduli are Hill's means at 0 K. The DFT code relaxes the crystal and each strained cell's atoms, and gives the stresses. Our own scripts combine them and fit the constants.", "caveats": ["Those differ slightly, which adds to the error of any difference between the runs, and can by itself fail a check."]}, "structure": {"cell": {"a": 3.327, "c": 14.908}, "sites": [["Zr", "4f", "1/3", "2/3", 0.5821], ["In", "2c", "1/3", "2/3", 0.25], ["C", "2a", 0, 0, 0]], "relaxed_in": "HSEsol", "starting_structure": "a calculated one from the Materials Project"}, "values": {"bulk_modulus_in_GPa": 136, "shear_modulus_in_GPa": 97, "Young's_modulus_in_GPa": 236}, "notes_on_the_results": {"notes": ["The DFT code strained the relaxed crystal in HSEsol. Its stresses are corrected for a coarse k-mesh by runs of r²SCAN. r²SCAN has next to no gap there, so a second coarse mesh checks that correction.", "Elastic constants in GPa (atoms relaxed under strains of about 2%, x along a and y in the plane of a and b): C₁₁ = 288, C₁₂ = 70.1, C₁₃ = 65.7, C₃₃ = 252, C₄₄ = 86.1.", "A polycrystal, by Hill's mean: bulk modulus 136 GPa, shear modulus 97.4 GPa, Young's modulus 236 GPa, Poisson's ratio 0.21.", "With 162 k-points on the coarse mesh in place of 128, the bulk and shear moduli are 136 and 98.1 GPa, and single strains' stiffnesses move by up to 2%.", "Held at HSEsol's lattice and not its own, and with its atoms relaxed, r²SCAN gives a bulk modulus of 144 GPa and a shear modulus of 95.1 GPa."], "on_the_method": {"caveats": ["With 162 k-points on the coarse mesh in place of 128, the bulk and shear moduli are 136 and 98.1 GPa, and single strains' stiffnesses move by up to 2%."]}}, "run_times": {"this_calculation": ["r²SCAN relaxation in a fixed cell for the elastic constants, 5 runs (8 atoms, 2,000 k-points): from 15 s (3 steps) to 2.4 min (5 steps) on 16 vCPUs, summing to 4.4 min.", "HSEsol relaxation in a fixed cell for the elastic constants, 4 runs (8 atoms, 128 k-points, 3 steps): 50 s to 2.6 min each on 16 vCPUs, summing to 6.4 min.", "r²SCAN single point for the elastic constants, 8 runs (8 atoms): from 5 s (128 k-points) to 29 s (162 k-points) on 4 vCPUs, summing to 2.5 min.", "r²SCAN single point for the elastic constants, 2 runs (8 atoms, 2,000 k-points): 38 s each on 4 vCPUs (Intel Xeon).", "r²SCAN single point for the elastic constants, 2 runs (8 atoms, 2,000 k-points): 12 to 17 s each on 16 vCPUs (AMD EPYC).", "HSEsol single point for the elastic constants, 4 runs (8 atoms, 162 k-points): 26 to 71 s each on 16 vCPUs (AMD EPYC), summing to 2.8 min.", "Together these used 4.0 vCPU-hours."]}}